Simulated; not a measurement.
{"material": "MoSi₂N₄ on SnS", "family": "stacked monolayers of unlike semiconductors", "design": {"first": "SnS", "second": "MoSi2N4"}, "what": "The band offsets of one monolayer on another. The barrier for an electron is the second sheet's conduction edge less the first's, and for a hole the first's valence edge less the second's. Where a sheet's two faces are of different elements, the one named last faces the other sheet. A polar sheet's free structure may be given either way up. No sheet's stability was tested. Structures are Cartesian, in Å.", "method": "Each free sheet is relaxed in r²SCAN+rVV10 within its structure type, after a rough relaxation in PBEsol. Its band edges against the vacuum are HSE06's, with r²SCAN's shift by spin–orbit coupling. A slightly strained common cell, relaxed in r²SCAN+rVV10, adds the dipole that joining makes. It stands for a twisted or incommensurate stack, on which the spacing and binding depend. The sheets' mixing of states and screening of each other are left out, as are excitons, and an alloy is one ordered cell. All is in VASP, without spin polarisation.", "check_against_measurements": {"summary": "No barrier for electrons was scored against a measurement in this family. Five between dichalcogenides of Mo, W or Pt were missed by 0.07 eV on average (Baranowski 2017, Li 2021, Catanzaro 2023, Zhao 2024, Zhang 2025). The one that was found for another sheet, from MoS₂ into BN, is converted from two measurements for holes that disagree (Xing 2020, Huberich 2026), and the calculation is 1.3 eV under their mean. The barrier for holes failed its check, mostly through doubtful measurements that it missed by up to 2.8 eV, as from WSe₂ into SnS₂ (Zribi 2019). It was 0.4 to 0.5 eV too small into BN from three dichalcogenides (Ulstrup 2019, Sushko 2020, Magorrian 2022), and 0.4 too large from MoSe₂ into PbI₂ (Xiao 2020). From WS₂ into GaS it is 0.97 eV, against 0.58 for stoichiometric GaS and 0.92 for a sulphur-poor film (Lu 2021). The least change below is a guess from those misses. No binding energy was checked.", "properties": {"barrier for electrons": {"bar": "unchecked", "least_change_taken_as_resolved": "0.6 eV"}}, "failed": {"barrier for holes": "an error in a change of 1.12 eV, against a bar of 0.35 and 1.07 for predicting no change, mostly through three doubtful measurements among nine"}}, "first": {"name": "SnS", "formula": "SnS", "structure_type": "puckered, like black phosphorus", "edges_against_the_facing_vacuum_eV": {"r2SCAN": {"valence": -4.925, "conduction": -3.03}, "HSE06": {"valence": -5.128, "conduction": -2.912}, "HSE06_with_spin_orbit_shift": {"valence": -5.123, "conduction": -2.997}}, "edges_in_this_cell's_zone": ["0.56 Å⁻¹ from Γ", "0.66 Å⁻¹ from Γ"], "gap_eV": 2.126, "least_direct_gap_eV": 2.324, "vacuum_rise_from_far_to_facing_side_eV": -0.0, "before_relaxing": {"symbols": ["Sn", "S", "Sn", "S"], "cell": [[4.026, 0.0, 0.0], [0.0, 4.4408, 0.0], [0.0, 0.0, 16.5864]], "positions": [[0.0, 0.177632, 9.5864], [2.013, 2.042768, 9.5864], [2.013, 2.398032, 7.0], [0.0, -0.177632, 7.0]]}, "relaxed": {"symbols": ["Sn", "S", "Sn", "S"], "cell": [[3.966142, 0.0, 0.0], [0.0, 4.347258, 0.0], [0.0, 0.0, 16.953471]], "positions": [[0.0, 0.215361, 9.953471], [1.983071, 1.958268, 9.53263], [1.983071, 2.38899, 7.0], [0.0, 4.131897, 7.420841]]}}, "second": {"name": "MoSi2N4", "formula": "MoSi2N4", "structure_type": "seven planes, like MoSi₂N₄", "edges_against_the_facing_vacuum_eV": {"r2SCAN": {"valence": -5.444, "conduction": -3.516}, "HSE06": {"valence": -5.892, "conduction": -3.493}, "HSE06_with_spin_orbit_shift": {"valence": -5.893, "conduction": -3.497}}, "edges_in_this_cell's_zone": ["Γ", "K"], "gap_eV": 2.396, "least_direct_gap_eV": 2.538, "vacuum_rise_from_far_to_facing_side_eV": -0.0, "before_relaxing": {"symbols": ["N", "Si", "N", "Mo", "N", "Si", "N"], "cell": [[2.9484, 0.0, 0.0], [-1.4742, 2.553389, 0.0], [0.0, 0.0, 21.283563]], "positions": [[1.4742, 0.85113, 7.0], [0.0, 1.70226, 7.643982], [0.0, 1.70226, 9.463982], [0.0, 0.0, 10.641782], [0.0, 1.70226, 11.819581], [0.0, 1.70226, 13.639581], [1.4742, 0.85113, 14.283563]]}, "relaxed": {"symbols": ["N", "Si", "N", "Mo", "N", "Si", "N"], "cell": [[2.891217, 0.0, 0.0], [-1.445609, 2.503867, 0.0], [0.0, 0.0, 20.957404]], "positions": [[1.445609, 0.834622, 7.0], [0.0, 1.669245, 7.495911], [0.0, 1.669245, 9.231317], [0.0, -0.0, 10.478702], [0.0, 1.669245, 11.726088], [0.0, 1.669245, 13.461494], [1.445609, 0.834622, 13.957404]]}}, "alignment": "type II, with electrons in MoSi₂N₄ and holes in SnS, 1.42 eV apart", "barriers_from_first_into_second_eV": {"electron": -0.711, "hole": 0.981}, "stack": {"principal_strains": [[-0.0012, -0.0262], [0.0284, 0.0012]], "spacing_A": 3.437, "rigid_binding_meV_per_A2": 17.68, "rise_of_second_sheet_by_the_dipole_eV": -0.211, "before_relaxing": {"symbols": ["Sn", "S", "Sn", "S", "Sn", "S", "Sn", "S", "Sn", "S", "Sn", "S", "Sn", "S", "Sn", "S", "N", "Si", "N", "Mo", "N", "Si", "N", "N", "Si", "N", "Mo", "N", "Si", "N", "N", "Si", "N", "Mo", "N", "Si", "N", "N", "Si", "N", "Mo", "N", "Si", "N", "N", "Si", "N", "Mo", "N", "Si", "N", "N", "Si", "N", "Mo", "N", "Si", "N", "N", "Si", "N", "Mo", "N", "Si", "N", "N", "Si", "N", "Mo", "N", "Si", "N", "N", "Si", "N", "Mo", "N", "Si", "N"], "cell": [[8.68409, 0.0, 0.0], [-4.342044, 7.724807, 0.0], [0.0, 0.0, 27.582875]], "positions": [[0.215103, 3.862403, 9.953471], [1.95592, 1.931202, 9.53263], [2.386125, 1.931202, 7.0], [4.126943, 3.862403, 7.420841], [4.557148, 3.862403, 9.953471], [6.297965, 1.931202, 9.53263], [6.72817, 1.931202, 7.0], [-0.215102, 3.862403, 7.420841], [0.215103, 0.0, 9.953471], [-2.386125, 5.793605, 9.53263], [-1.955919, 5.793605, 7.0], [4.126942, 0.0, 7.420841], [4.557148, 0.0, 9.953471], [1.95592, 5.793605, 9.53263], [2.386126, 5.793605, 7.0], [8.468987, 0.0, 7.420841], [6.099393, 3.603247, 20.582875], [-1.137348, 4.461559, 20.086964], [-1.137348, 4.461559, 18.351558], [-2.584696, 5.319871, 17.104173], [-1.137348, 4.461559, 15.856787], [-1.137348, 4.461559, 14.121381], [6.099393, 3.603247, 13.625471], [0.31, 3.603247, 20.582875], [1.757349, 4.461559, 20.086964], [1.757349, 4.461559, 18.351558], [0.310001, 5.319871, 17.104173], [1.757349, 4.461559, 15.856787], [1.757349, 4.461559, 14.121381], [0.31, 3.603247, 13.625471], [3.204696, 3.603247, 20.582875], [4.652045, 4.461559, 20.086964], [4.652045, 4.461559, 18.351558], [3.204697, 5.319871, 17.104173], [4.652045, 4.461559, 15.856787], [4.652045, 4.461559, 14.121381], [3.204696, 3.603247, 13.625471], [7.546741, 1.028311, 20.582875], [0.31, 1.886623, 20.086964], [0.31, 1.886623, 18.351558], [-1.137348, 2.744936, 17.104173], [0.31, 1.886623, 15.856787], [0.31, 1.886623, 14.121381], [7.546741, 1.028311, 13.625471], [1.757348, 1.028311, 20.582875], [3.204697, 1.886623, 20.086964], [3.204697, 1.886623, 18.351558], [1.757349, 2.744936, 17.104173], [3.204697, 1.886623, 15.856787], [3.204697, 1.886623, 14.121381], [1.757348, 1.028311, 13.625471], [4.652044, 1.028311, 20.582875], [6.099393, 1.886623, 20.086964], [6.099393, 1.886623, 18.351558], [4.652045, 2.744936, 17.104173], [6.099393, 1.886623, 15.856787], [6.099393, 1.886623, 14.121381], [4.652044, 1.028311, 13.625471], [4.652045, 6.178183, 20.582875], [-2.584696, 7.036495, 20.086964], [-2.584696, 7.036495, 18.351558], [0.31, 0.17, 17.104173], [-2.584696, 7.036495, 15.856787], [-2.584696, 7.036495, 14.121381], [4.652045, 6.178183, 13.625471], [-1.137348, 6.178183, 20.582875], [0.310001, 7.036495, 20.086964], [0.310001, 7.036495, 18.351558], [3.204697, 0.17, 17.104173], [0.310001, 7.036495, 15.856787], [0.310001, 7.036495, 14.121381], [-1.137348, 6.178183, 13.625471], [1.757348, 6.178183, 20.582875], [3.204697, 7.036495, 20.086964], [3.204697, 7.036495, 18.351558], [6.099393, 0.17, 17.104173], [3.204697, 7.036495, 15.856787], [3.204697, 7.036495, 14.121381], [1.757348, 6.178183, 13.625471]]}, "relaxed": {"symbols": ["Sn", "S", "Sn", "S", "Sn", "S", "Sn", "S", "Sn", "S", "Sn", "S", "Sn", "S", "Sn", "S", "N", "Si", "N", "Mo", "N", "Si", "N", "N", "Si", "N", "Mo", "N", "Si", "N", "N", "Si", "N", "Mo", "N", "Si", "N", "N", "Si", "N", "Mo", "N", "Si", "N", "N", "Si", "N", "Mo", "N", "Si", "N", "N", "Si", "N", "Mo", "N", "Si", "N", "N", "Si", "N", "Mo", "N", "Si", "N", "N", "Si", "N", "Mo", "N", "Si", "N", "N", "Si", "N", "Mo", "N", "Si", "N"], "cell": [[8.68409, 0.0, 0.0], [-4.342044, 7.724807, 0.0], [0.0, 0.0, 27.327541]], "positions": [[0.190472, 3.866827, 9.972456], [1.97465, 1.93482, 9.559864], [2.372581, 1.932283, 7.001379], [4.139199, 3.862146, 7.433939], [4.544362, 3.865629, 9.98485], [6.311441, 1.928309, 9.562578], [6.714269, 1.931085, 7.001082], [-0.204078, 3.86212, 7.423379], [0.197802, -0.000246, 9.985787], [-2.370215, 5.796467, 9.556594], [-1.970213, 5.794414, 7.0], [4.138483, 0.000281, 7.432935], [4.537989, -0.005852, 9.98243], [1.97833, 5.792023, 9.554159], [2.372601, 5.793661, 7.0007], [8.480891, 0.003007, 7.43517], [6.099145, 3.589075, 20.327473], [-1.137858, 4.459269, 19.847507], [-1.137198, 4.470676, 18.108547], [-2.584745, 5.332383, 16.871565], [-1.138013, 4.46985, 15.633596], [-1.136429, 4.460301, 13.895293], [6.101114, 3.590727, 13.411792], [0.30974, 3.589069, 20.327333], [1.756872, 4.459285, 19.847537], [1.757774, 4.47092, 18.108824], [0.30956, 5.333228, 16.87241], [1.757472, 4.472046, 15.637642], [1.75917, 4.461595, 13.902047], [0.314048, 3.587934, 13.42873], [3.204468, 3.589038, 20.327403], [4.651562, 4.459232, 19.847455], [4.652515, 4.470552, 18.108435], [3.205188, 5.333074, 16.872129], [4.652419, 4.469655, 15.632876], [4.651988, 4.458861, 13.894205], [3.201976, 3.589439, 13.422984], [7.546466, 1.014067, 20.327484], [0.309517, 1.884269, 19.847687], [0.31033, 1.895335, 18.109003], [-1.137235, 2.757832, 16.872581], [0.310462, 1.893944, 15.636543], [0.311328, 1.88244, 13.90036], [7.54753, 1.016562, 13.418381], [1.757123, 1.014054, 20.327446], [3.204217, 1.884272, 19.847577], [3.205129, 1.895436, 18.108635], [1.757435, 2.757624, 16.873077], [3.203508, 1.894517, 15.634185], [3.20329, 1.885328, 13.895923], [1.757426, 1.012627, 13.413928], [4.651801, 1.014103, 20.327541], [6.098882, 1.884302, 19.847603], [6.099661, 1.895589, 18.108622], [4.651824, 2.757696, 16.871867], [6.099844, 1.897175, 15.634239], [6.101947, 1.887318, 13.896264], [4.653959, 1.019211, 13.420848], [4.651735, 6.163978, 20.327388], [-2.585197, 7.03416, 19.847324], [-2.584361, 7.045228, 18.108267], [0.309839, 0.182244, 16.872086], [-2.584782, 7.045085, 15.6333], [-2.583001, 7.032889, 13.8951], [4.653419, 6.162957, 13.415303], [-1.137612, 6.16399, 20.327381], [0.30951, 7.034222, 19.847507], [0.31044, 7.04577, 18.108421], [3.204679, 0.182723, 16.871804], [0.309769, 7.045784, 15.633066], [0.31036, 7.035926, 13.894676], [-1.135685, 6.163946, 13.416068], [1.757115, 6.164022, 20.327421], [3.20417, 7.034206, 19.84743], [3.204944, 7.045485, 18.108283], [6.099523, 0.182948, 16.87115], [3.20471, 7.044948, 15.631759], [3.20523, 7.035222, 13.892304], [1.757095, 6.165215, 13.414989]]}}, "run_times": ["r²SCAN+rVV10 relaxation of a free sheet in VASP, on 8×8 k-points (4 atoms): 1,563 s on 16 vCPUs (AMD EPYC).", "r²SCAN and HSE06 bands of a free sheet in VASP, on 12×12 k-points (4 atoms): 526 s on 16 vCPUs (AMD EPYC).", "r²SCAN bands of a free sheet with spin–orbit coupling in VASP, on 36×36 k-points, 2 runs (4 to 7 atoms): 865 to 2,094 s each on 16 vCPUs (AMD EPYC).", "r²SCAN+rVV10 relaxation of a free sheet in VASP, on 11×11 k-points (7 atoms): 274 s on 16 vCPUs (AMD EPYC).", "r²SCAN and HSE06 bands of a free sheet in VASP, on 18×18 k-points (7 atoms): 652 s on 16 vCPUs (AMD EPYC).", "r²SCAN+rVV10 search for the stack's spacing in VASP, on 3×3 k-points (79 atoms): 3,823 s on 16 vCPUs (AMD EPYC).", "r²SCAN+rVV10 relaxation of the stack in VASP, on 3×3 k-points (79 atoms): 2,335 s on 16 vCPUs (AMD EPYC).", "r²SCAN+rVV10 energy and dipole of the stack in VASP, on 3×3 k-points (79 atoms): 661 s on 16 vCPUs (AMD EPYC).", "r²SCAN+rVV10 energy and dipole of the stack's lower sheet in VASP, on 3×3 k-points (16 atoms): 229 s on 16 vCPUs (AMD EPYC).", "r²SCAN+rVV10 energy and dipole of the stack's upper sheet in VASP, on 3×3 k-points (63 atoms): 680 s on 16 vCPUs (AMD EPYC)."]}